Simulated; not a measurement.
{"formula": "Ni2V2O7", "space_group": "C2/m", "property": "refractive index and optical absorption", "method": {"name": "r²SCAN+U by independent particles, moved to HSE06's gap, without excitons, local fields, phonons or spin–orbit coupling", "program": "dft", "known_error": "We have no test on magnets, and in our tests on 54 other crystals with direct gaps over 1.2 eV, it missed the refractive index measured below the gap by 3% on average."}, "notes": ["In a magnet one shift for all transitions is crude, and those within an ion's own shell, which colour many such crystals, are missing.", "The onsets share the error of HSE06's gap. In our tests on 44 magnetic insulators of 3d metals, HSE06 missed the measured gap, mostly an edge of absorption, by 0.7 eV on average, and was usually too wide.", "The remaining notes are on the crystal's structure and ground state.", "In our tests on oxides of divalent Mn or Ni, the gap in r²SCAN with a U was mostly too narrow, by up to 1.8 eV.", "r²SCAN+U can choose the wrong magnetic order, or give one to a crystal that really has none."], "values": {"refractive_index_at_long_wavelengths": 2.27, "electronic_permittivity": 5.14, "refractive_index_at_589_nm": 2.4, "refractive_index_at_589_nm_by_polarisation": {"at 27° from a": 2.33, "along b": 2.43, "at 15° from c": 2.43}, "birefringence_at_long_wavelengths": 0.085, "birefringence_at_589_nm": 0.1, "abbe_number": 12, "onset_of_direct_absorption_at_1_per_μm_eV": 3.35, "onset_above_band_gap_eV": 0.12, "onset_of_direct_absorption_at_10_per_μm_eV": 3.39, "direct_absorption_at_589_nm_per_μm": 0, "efficiency_of_an_ideal_solar_cell_0.5_μm_thick_by_direct_absorption_percent": 1.9}, "structure": {"cell": {"a": 6.245, "b": 8.577, "c": 4.94, "beta": 101.1}, "sites": [["Ni", "4g", 0, 0.317, 0], ["V", "4i", 0.249, 0, 0.3936], ["O", "2c", 0, 0, 0.5], ["O", "4i", 0.4181, 0, 0.7247], ["O", "8j", 0.2311, 0.1675, 0.2061]], "relaxed_in": "r²SCAN+U (U = 2.4 eV on Ni and 1 eV on V)", "starting_structure": "a calculated one from the Open Quantum Materials Database"}, "ground_state": {"method": "r²SCAN+U", "program": "dft", "energy_above_hull_meV_per_atom": 51, "magnetic_order": "antiferromagnetic"}, "notes_on_the_results": {"notes": ["Every transition is moved up by 0.99 eV, which makes the least direct gap 3.35 eV, as in HSE06. The band gap in HSE06 is 3.23 eV, and without phonons nothing is absorbed between the two.", "The transition across r²SCAN+U's least direct gap is weak: its Kane energy 2|p|²/m is 0.33 eV, as a mean over polarisations. The first transition at that point whose mean Kane energy is 1 eV or more lies 1.74 eV higher. But absorption is strong just above that gap, so the transition across the least direct gap doesn't describe the edge.", "The polarisations' onsets lie close together: their spread, from where one reaches 1 per μm to where all do, is 0.02 eV.", "Up to 10 eV, the mean ε₂, smoothed, has peaks of 4.3 at 4.0 eV, 4.9 at 5.2 eV and 7.1 at 6.3 eV.", "The remaining notes are on the crystal's structure and ground state.", "The crystal lies 51 meV per atom above another structure of this formula, a measured one (COD 9007601) in space group P2_1/c."]}, "run_times": {"this_property": ["HSE06 single point with band energies (22 atoms, 30 k-points, bands at 9 k-points, spin-polarised): 46 s on 16 vCPUs (AMD EPYC).", "r²SCAN+U single point with independent-particle optics, 2 runs (22 atoms, 144 k-points, spin-polarised): 57 s (1 k-point for the optics, 71 empty bands) and 15 min (100 empty bands) on 16 vCPUs (AMD EPYC).", "Together these used 4.6 vCPU-hours."]}}